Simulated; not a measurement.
{"formula": "AgCuS", "space_group": "Pnma", "property": "point defect", "of": {"defect": "Cl on S's site"}, "method": {"name": "DD-RSH-CAM supercell at one k-point, with the atoms held where r²SCAN left them after a search in PBEsol, and corrected for its size", "program": "VASP 6.6.1, with our DFT code for the band gap and the permittivities, and pydefect 0.10.1 for the correction", "known_error": "Seventeen donors' levels were 0.19 eV from measured ones on average, but the six deeper than 0.1 eV were 0.4 off and the worst 1.7."}, "notes": ["Only the nearest neighbours are listed, so longer bonds may be left out.", "The remaining notes are on the crystal's structure and ground state.", "A measured crystal that otherwise matches it is reported with a distortion to a lower symmetry, which the calculated one lacks.", "r²SCAN puts Cu's and Ag's filled d levels too high, so such a compound's gap is typically 0.6 to 1.1 eV too narrow, and can close."], "structure": {"cell": {"a": 8.156, "b": 3.98, "c": 6.577}, "sites": [["Ag", "4c", 0.0127, 0.25, 0.1787], ["Cu", "4c", 0.24, 0.25, 0.8015], ["S", "4c", 0.2268, 0.25, 0.4519]], "relaxed_in": "r²SCAN", "starting_structure": "a measured one from the Crystallography Open Database"}, "values": {"host_band_gap_eV": 1.35, "stable_charges": [1, -1], "transition_levels": [{"charges": "+1/-1", "above_valence_band_eV": 1.0, "below_conduction_band_eV": 0.35}]}, "ground_state": {"method": "r²SCAN", "program": "our DFT code", "energy_above_hull_meV_per_atom": 17, "magnetic_order": "none"}, "notes_on_the_results": {"notes": ["Charges from +1 to −1 were calculated, in a supercell of 48 atoms whose images lie 10.3 Å apart. There, at one mean-value k-point, away from Γ, VASP relaxed 13 defect structures with PBEsol, and then, with r²SCAN, the best at each charge that the defect held. A relaxation stops, often at its first step in the second functional, once it is predicted to gain under 4 meV more in the first or 8 meV in the second, and that gain is counted. One that runs out of steps may have up to 50 meV left. The size correction (after Kumagai and Oba) uses a static permittivity of 12 to 22 by axis. Of two sites it is on the one that is lowest at a charge of +1, by 0.00 eV in PBEsol. Its other charges were started only there, and on another site its levels may differ.", "VASP then ran DD-RSH-CAM on three of the defect's structures and on the perfect cell, with the atoms held. Those are the states that were stable in r²SCAN or might become so, and the hybrid hasn't tested any other charge. The valence-band top is the perfect cell's highest level, moved by r²SCAN's step from its k-point to the true top, and the gap of 1.3 eV is DD-RSH-CAM's by our DFT code. DD-RSH-CAM's share of exact exchange falls from 100% at short range to 10% at long range, which is the inverse of the crystal's electronic permittivity, and is half way between at 0.4 Å. In our tests DD-RSH-CAM gives Cu₂O its measured gap, but makes those of CuCl, CuBr and CuI 0.5 to 0.8 eV too wide.", "As the Fermi level rises through the gap, the defect's charge goes from +1 to −1. (+1/−1) lies 1.00 eV above the valence-band top and 0.35 eV below the conduction-band bottom. It takes more than one electron at once (negative U), and there the charge 0 lies 0.15 eV higher.", "Counting from the valence-band top, the study from r²SCAN's energies, in HSE06's gap of 1.2 eV, has (+1/−1) at 0.87 eV. That puts (+1/−1) 0.35 eV below HSE06's conduction-band bottom.", "At a charge of +1, it has 3 Cu at 2.40 to 2.72 Å and 2 Ag at 2.63 to 2.66 Å, where S had 3 Cu at 2.24 to 2.30 Å and 2 Ag at 2.50 Å. At a charge of −1, it has 3 Cu at 2.43 to 2.68 Å and 1 Ag at 2.60 Å, where S had 3 Cu at 2.24 to 2.30 Å and 2 Ag at 2.50 Å (of which 1 Ag is now 3.52 Å away), and lies 1.1 Å off the site, and 3 Ag atoms have moved 0.6 to 0.8 Å off their sites.", "The remaining notes are on the crystal's structure and ground state.", "The crystal's relaxation began in space group Pmc2_1 with 12 atoms in the primitive cell, and ended within 0.03 Å of the higher symmetry of space group Pnma."]}, "run_times": {"this_property": ["Our DFT code, r²SCAN DFPT permittivity and Born charges with their ground state (12 atoms, 200 k-points, further k-points of its own for the field's response): 61 s on 16 vCPUs (AMD EPYC).", "Our DFT code, RPA@r²SCAN dielectric matrix at one q-point with its ground state (12 atoms, 2 k-points, 891 empty bands, 150 eV screening cutoff): 21 s on 16 vCPUs (AMD EPYC).", "Our DFT code, DD-RSH-CAM single point (12 atoms, 72 k-points): 2.0 min on 16 vCPUs (AMD EPYC).", "Our DFT code, DD-RSH-CAM's screened stand-in single point with band energies (12 atoms, 72 k-points, bands at 2 k-points): 2.5 min on 16 vCPUs (AMD EPYC).", "Our DFT code, r²SCAN single point, 2 runs (12 atoms): 11 s (54 k-points) and 27 s (200 k-points) on 4 vCPUs (AMD EPYC).", "Our DFT code, HSE06 single point with band energies (12 atoms, 72 k-points, bands at 2 k-points): 1.9 min on 16 vCPUs (AMD EPYC).", "Our DFT code, r²SCAN single point with band energies (12 atoms, 108 k-points, bands at 4 k-points): 17 s on 4 vCPUs (AMD EPYC).", "Our DFT code, r²SCAN DFPT Γ-point phonons, permittivity and Born charges with their ground state (12 atoms, 200 k-points, further k-points of its own for the field's response): 2.9 min on 16 vCPUs (AMD EPYC).", "pydefect, finite-size charge corrections, 14 runs: 2 to 3 s each on 4 vCPUs (AMD EPYC), summing to 30 s.", "Its runs, timed or not, include those on the perfect crystal, and the semilocal search for the defect's structures."]}}